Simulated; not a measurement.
{"material": "3 layers of α-In₂Se₃ (fourfold side down), stacked as AbBcA CbBaC AbBcA", "series": ["3 layers of α-In₂Se₃: the stacking changes"], "method": "Plane-wave PAW DFT in VASP, with static nuclei and a dipole correction, for a free-standing stack. It's relaxed in r²SCAN+rVV10 at 380 eV and 9×9 k-points, and again in each of rev-vdW-DF2, optB86b-vdW and LDA, on that method's own lattice. The lattice is the lone layer's. HSE06-D3(BJ) gives single points on the r²SCAN+rVV10 structures, at 350 eV and 6×6 k-points. Levels are generalised Kohn–Sham ones, on the mesh and the lines of symmetry, or for HSE06 on its mesh and at the main method's edges and valleys. Spin–orbit coupling is left out unless it's named, and starts with spin were tried in r²SCAN+rVV10. Each layer's type of structure is assumed, and it may never have been made in that form. The stacking is chosen, and keeps its threefold symmetry. It needn't be the lowest. Where a gap is closed, or so small that the smearing lets charge cross it, those k-points are too few. So unless a doubt says otherwise, the levels there, and any step and moved electrons, are from single points with 30×30 k-points and a smearing of 0.01 eV. So is the binding energy, while the structures keep the usual settings. The FFT grids are set by hand, so that compared runs share them, and VASP warns wherever one is under its accurate size.", "definitions": "A stacking's letters are its planes' sites from the bottom, with capitals for the anions and a space between layers. Two layers are parallel if the sites run the same way from the first plane of each to its second. The binding energy is against the layers alone on the same lattice, per area of one interface, and a spacing is between the facing planes of atoms. The potential's step is the electrostatic potential in the vacuum above less that below, and so is positive where the dipole points up. An electron's vacuum level is that much higher below than above. The polarisation is the dipole per area, which is ε₀ times the step. The moved electrons are those that cross the middle of a gap as the layers are put together.", "known_errors": ["Against measurements, r²SCAN+rVV10's mean absolute error, as a share of their mean, is 16% for the steps of BN's and four dichalcogenides' parallel stacks of 2 to 6 layers (chiefly Wang et al., arXiv:2108.07659, and Cao et al., arXiv:2407.20303; 14 values, mostly too low; 18% in changes between like cases, with 13 of 16 the right way; mark met); 0.3% for hexagonal layers' lattice constants, against their bulk crystals' (11 values, mostly too high; 2.2% in changes between like cases, with 53 of 53 the right way; mark met); 1.6% for the distances between layers' middles, against their bulk crystals' (13 values, mostly too high; 3.4% in changes between like cases, with 67 of 67 the right way; mark met). The marks are our own, and were set beforehand.", "r²SCAN+rVV10's steps are 10% off measured ones in bilayers and 20% in thicker stacks, for BN and dichalcogenides. It puts MoS₂'s above those of WS₂, MoSe₂ and WSe₂, where the one study of all four puts it lowest.", "The LDA has no long-range dispersion. Its binding energies in an early sample of bilayers differ from r²SCAN+rVV10's by 34% (144 cases, mostly below, and 50% at worst).", "Band edges and gaps weren't checked against measurements. These methods' gaps, HSE06's included, are usually under a free layer's quasiparticle gap."], "doubts": ["Some of these results are doubtful; see the notes after them."], "layers": [{"layer": "α-In₂Se₃ (fourfold side down)", "structure": "of α-In₂Se₃'s type", "r²SCAN+rVV10": {"own_lattice_constant_A": 4.028, "strain_percent": 0.0, "size_of_its_own_step_V": 1.364}}], "each_layer_against_the_one_below": ["antiparallel", "antiparallel"], "lattice_constant_A": {"r²SCAN+rVV10": 4.028, "rev-vdW-DF2": 4.057, "optB86b-vdW": 4.047, "LDA": 3.982}, "binding_energy_meV_per_A2": {"r²SCAN+rVV10": 16.54, "LDA": 12.24}, "spacings_from_the_bottom_A": {"r²SCAN+rVV10": [3.092, 3.091], "rev-vdW-DF2": [2.962, 2.958], "optB86b-vdW": [2.964, 2.96], "LDA": [2.826, 2.821]}, "potential's_step_mV": {"r²SCAN+rVV10": -2763.6, "rev-vdW-DF2": -2234.2, "optB86b-vdW": -2269.1, "LDA": -2405.6}, "methods_agree_on_its_sign": "yes", "polarisation_pC_per_m": {"r²SCAN+rVV10": -24.469, "rev-vdW-DF2": -19.782, "optB86b-vdW": -20.091, "LDA": -21.3}, "rise_of_the_mean_potential_at_the_atoms_from_each_layer_to_the_next_mV": {"r²SCAN+rVV10": [-773.9, -740.3], "rev-vdW-DF2": [-615.9, -565.5], "rev-vdW-DF2 with spin–orbit coupling": [-608.4, -556.2], "optB86b-vdW": [-627.0, -578.6], "LDA": [-667.1, -619.5]}, "electrons_moved_up_across_each_gap_1e12_per_cm2": {"r²SCAN+rVV10": [-12.86, -13.73]}, "note_on_the_edges": "In r²SCAN+rVV10, rev-vdW-DF2, rev-vdW-DF2 with spin–orbit coupling, optB86b-vdW and LDA the filled and empty bands cross or nearly touch, so there is little or no gap.", "r²SCAN+rVV10_structure": {"cell_A": [[3.4881, -2.0138, 0.0], [3.4881, 2.0138, 0.0], [0.0, 0.0, 41.0]], "fractional_positions": {"Se": "0.0000 0.0000 0.1778; 0.3333 0.3333 0.2693; 0.0000 0.0000 0.3424; 0.6667 0.6667 0.4178; 0.3333 0.3333 0.5093; 0.6667 0.6667 0.5824; 0.0000 0.0000 0.6577; 0.3333 0.3333 0.7492; 0.0000 0.0000 0.8224", "In": "0.3333 0.3333 0.2079; 0.6667 0.6667 0.3101; 0.3333 0.3333 0.4479; 0.0000 0.0000 0.5500; 0.3333 0.3333 0.6878; 0.6667 0.6667 0.7902"}}, "notes_on_the_results": {"doubts": ["In r²SCAN+rVV10, rev-vdW-DF2, rev-vdW-DF2 with spin–orbit coupling, optB86b-vdW and LDA the gap of the stack is under 0.15 eV, or closed (bands that overlap can show as a negative gap, or as a small positive one). So small a gap is rough, since the k-mesh and the smearing can move it by a few hundredths of an eV or more.", "No result for HSE06: VASP's electrons didn't converge."]}, "run_times": ["r²SCAN+rVV10 relaxation in VASP, 3 runs (5 atoms): 115 to 306 s each on 8 vCPUs (AMD EPYC, Intel Xeon).", "r²SCAN+rVV10 relaxation in VASP (15 atoms): 1,775 s on 16 vCPUs (Intel Xeon).", "r²SCAN+rVV10 single point and bands in VASP, 2 runs (15 atoms): 1,244 to 1,546 s each on 32 vCPUs (AMD EPYC).", "r²SCAN+rVV10 single points in VASP (5 atoms): 318 s on 32 vCPUs (Intel Xeon).", "rev-vdW-DF2 relaxation in VASP, 3 runs (5 to 15 atoms): 144 to 839 s each on 8 vCPUs (AMD EPYC).", "rev-vdW-DF2 single point and bands in VASP (15 atoms): 253 s on 16 vCPUs (AMD EPYC).", "rev-vdW-DF2 single point and bands with spin–orbit coupling in VASP, 2 runs (15 atoms): 2,569 to 4,935 s each on 32 vCPUs (AMD EPYC, Intel Xeon).", "rev-vdW-DF2 single point and bands in VASP (15 atoms): 439 s on 32 vCPUs (Intel Xeon).", "rev-vdW-DF2 single points in VASP (5 atoms): 93 s on 16 vCPUs (AMD EPYC).", "optB86b-vdW relaxation in VASP, 3 runs (5 to 15 atoms): 130 to 882 s each on 8 vCPUs (AMD EPYC, Intel Xeon).", "optB86b-vdW single point and bands in VASP (15 atoms): 352 s on 16 vCPUs (Intel Xeon).", "optB86b-vdW single point and bands in VASP (15 atoms): 322 s on 32 vCPUs (AMD EPYC).", "optB86b-vdW single points in VASP (5 atoms): 218 s on 16 vCPUs (Intel Xeon).", "LDA relaxation in VASP, 3 runs (5 to 15 atoms): 52 to 651 s each on 8 vCPUs (AMD EPYC, Intel Xeon).", "LDA single point and bands in VASP (15 atoms): 530 s on 16 vCPUs (AMD EPYC).", "LDA single point and bands in VASP (15 atoms): 339 s on 32 vCPUs (Intel Xeon).", "LDA single points in VASP (5 atoms): 195 s on 16 vCPUs (Intel Xeon).", "r²SCAN+rVV10 single points with spin in VASP (15 atoms): 4,173 s on 16 vCPUs (AMD EPYC).", "r²SCAN+rVV10 single points of the layers, together and alone, in VASP (15 atoms): 2,141 s on 32 vCPUs (AMD EPYC).", "hybrid's single point in VASP, with no result: 27,500 s on 32 vCPUs (AMD EPYC)."]}